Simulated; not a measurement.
{"formula": "V3AuN", "space_group": "Imma", "property": "Bader charges", "method": {"name": "r²SCAN, with Bader's analysis of the density", "program": "our DFT code", "known_error": "In our tests on over 100 crystals, our DFT code's and VASP's mean charges of an element differed by 0.01 e in the median, and by about 0.3 e at most, in perchlorates, where our DFT code's match a calculation with all the electrons."}, "notes": ["Sites are numbered by element in the order of the structure's list, and are given only where an element's atoms differ by 0.05 e or more.", "A Bader charge is not an oxidation state: in a salt it's usually smaller, and in an alloy it also counts how the atoms share the space.", "Our own script averages the atoms' charges, and gives any maximum of the density on a bond between two like atoms of a non-metal or metalloid to those atoms.", "Electrons between the atoms, as in an electride, count as an atom's unless the density has a maximum there.", "The values leave out spin–orbit coupling.", "The remaining notes are on the crystal's structure and ground state.", "r²SCAN can give a metal moments that are too large, or that the real one lacks, and can choose the wrong order."], "caution": "The crystal's structure or ground state is in some doubt; see the notes after the results.", "structure": {"cell": {"a": 4.021, "b": 3.989, "c": 15.728}, "sites": [["V", "4e", 0, 0.25, 0.0564], ["V", "4e", 0, 0.25, 0.5644], ["V", "4e", 0, 0.25, 0.807], ["Au", "4e", 0, 0.25, 0.3151], ["N", "4e", 0, 0.25, 0.9328]], "relaxed_in": "r²SCAN", "starting_structure": "a calculated one from the Alexandria database"}, "values": {"mean_charges_e": {"V": 1.07, "Au": -1.4, "N": -1.81}, "charges_of_unlike_sites_e": {"V1": 1.19, "V2": 0.92, "V3": 1.09}, "mean_basin_volumes_Å3": {"V": 10.5, "Au": 22.0, "N": 9.7}}, "ground_state": {"method": "r²SCAN", "program": "our DFT code", "energy_above_hull_meV_per_atom": 34, "magnetic_order": "antiferromagnetic"}, "notes_on_the_results": {"notes": ["The remaining notes are on the crystal's structure and ground state.", "The crystal lies 34 meV per atom above another structure of this formula, one from our own calculations in space group Pm-3m."]}, "run_times": {"this_property": ["Our DFT code, r²SCAN single point with Bader charges (10 atoms, 800 k-points, spin-polarised): 94 s on 16 vCPUs (Intel Xeon)."]}}